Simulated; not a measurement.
{"material": "amorphous SiO₂/largely crystalline HfO₂ with an oxide layer of 75% Na and 25% Dy", "family": "dipole layers between amorphous silica and largely crystalline hafnia", "design": {"dopant": "Na", "codopant": "Dy", "share": 25}, "added_cations_1e14_per_cm2": {"Dy": 1.81, "Na": 5.44}, "method": "Learned potentials made this structure. NEP89 quenched the two films, and PET-MAD relaxed them, and then, with every mass set to 25 u, melted the middle of the stack at 5000 K, held it at 3200 K for 4.5 ps, cooled it to 1400 K in 9 ps and then to 100 K, and relaxed it. r²SCAN in our DFT code at 500 eV (PAW, Γ point, dipole correction) then relaxed it for up to 12 steps, towards 0.12 eV/Å. Atoms tagged 0 stayed where the potentials put them, and those tagged 2 moved as one body. The undoped stacks' and crystalline oxides' values were calculated beforehand in our DFT code, with the same PAW files. A threshold shift is the vacuum step of a blank, which is the same stack with a layer of HfO₂, less this stack's. The learned potential is poor for open 4f shells, so it melted Y in place of Dy, and only the DFT relaxation tells the two apart. There Dy is trivalent, with its 4f electrons held in the core, so their levels are left out of the gap.", "check_against_measurements": "This method missed its check: for six elements, differences between mean shifts were 0.32 V off, where 0.25 was allowed and predicting no change gives 0.44. That supports a large change's direction, and not its size. The other quantities are unchecked. Measured with Dy alone, in other stacks: about −0.25 V from a 1 nm cap, of which an unknown share reached the interface (Van Elshocht et al., Journal of Vacuum Science and Technology B 27, 209, 2009). No measured shift was compared for Na.", "limits": "There is no silicon channel, gate metal or fixed charge, and the layer was put at the interface by hand. The potentials have no explicit long-range electrostatics. PET-MAD's energies favour large dipoles more than r²SCAN's do, so it probably exaggerates differences between layers. The slab's free faces can set its gap. The melt's height is fixed by an assumed volume for each oxide, which the added thickness mostly repeats.", "note": "This is one small glass. Its step scatters from glass to glass by 0.6 to 1.2 V, depending on the layer, so only the mean of many is a prediction. A state's shares are as our DFT code divides it among the atoms, and another division would give other shares.", "caution": "Some of these results are doubtful; see the notes after them.", "zero_of_the_shifts": "The blank only adds HfO₂ to HfO₂, which should shift nothing, yet its vacuum step lies 0.26 ± 0.05 V from that of the stack with no layer, for an unknown cause. So the zero of these shifts is unsure by about that much, and those from the blank were mostly more negative than the measured ones.", "threshold_shift_of_all_cells_V": {"mean": -1.34, "standard_error": 0.082, "cells": 127, "mean_from_the_stack_with_no_layer": -1.087}, "r2SCAN": {"vacuum_step_hafnia_less_silica_eV": -1.206, "slab_gap_eV": 4.223, "highest_filled_state_shares": {"Si": 0.03, "O": 0.93, "Hf": 0.01, "Dy": 0.0, "Na": 0.03}, "lowest_empty_state_shares": {"Si": 0.0, "O": 0.39, "Hf": 0.61, "Dy": 0.0, "Na": 0.0}, "threshold_shift_V": -0.273, "largest_force_left_eV_per_angstrom": 0.535, "dopants": {"Dy": {"effective_coordination_number": 4.29, "oxygen_bond_angstrom": 2.226, "share_of_its_oxygens_on_Si": 0.4, "share_of_its_oxygens_on_Hf": 0.7}, "Na": {"effective_coordination_number": 3.93, "oxygen_bond_angstrom": 2.351, "share_of_its_oxygens_on_Si": 0.6, "share_of_its_oxygens_on_Hf": 0.55}}, "Si_O_Si_bridges": 43, "oxygens_on_one_Si": 10, "O_O_bonds": 0}, "structure_from_the_learned_potentials": {"cell_angstrom": [10.5, 10.5, 28.0], "elements": "Si O Si O O O O O O Si O O Si O O O Si O O O Si O O O Si O O O O O Si O Si Si Si Si Si Si O O O O O Si Si O O O Si O O Si O Si Si O O Si O Si O O O O Si O O O O O Si O O Hf O O O O O O O O Hf Hf O Hf O O Hf O O O O O O O O O Hf Hf Hf Hf Hf Hf Hf O Hf O O O O O Hf Hf Hf Hf O O O Hf O O O Hf O O O Hf O O O O O Hf Hf O O O O Hf O Hf O O Dy O Na O O O Na Na O Na Na Dy Na O", "tags": "00101001100001000111111100000101000011100011011011010110011001000110111021122122111211212121211222121211122111121121221122221122221212211212122111111111111111", "positions_angstrom": [[4.132, 8.754, 5.723], [2.688, 8.373, 5.021], [8.135, 10.121, 15.184], [7.721, 10.191, 6.084], [8.652, 8.615, 11.874], [3.812, 10.216, 6.331], [1.936, 1.716, 5.841], [3.953, 3.118, 9.879], [3.754, 9.35, 11.935], [5.612, 3.394, 6.435], [0.353, 2.418, 7.931], [10.269, 0.332, 6.437], [8.254, 7.881, 8.258], [9.217, 2.827, 10.128], [8.756, 3.938, 7.693], [3.432, 5.638, 8.141], [9.342, 2.672, 8.524], [9.737, 4.69, 14.306], [1.171, 5.416, 12.665], [6.602, 2.596, 10.285], [3.417, 7.935, 11.276], [5.633, 5.004, 10.43], [8.14, 0.573, 11.098], [1.888, 7.694, 11.828], [0.407, 1.832, 6.393], [3.043, 1.366, 8.11], [9.001, 9.326, 8.241], [4.945, 4.82, 6.011], [0.233, 7.231, 5.342], [9.818, 6.435, 11.286], [9.237, 6.753, 5.781], [3.414, 7.909, 9.657], [8.638, 3.799, 6.066], [2.546, 6.866, 8.766], [3.883, 5.871, 6.586], [1.753, 7.31, 5.868], [0.946, 6.426, 11.395], [8.833, 10.186, 12.285], [4.698, 0.676, 10.296], [9.83, 2.774, 5.565], [2.514, 5.866, 5.691], [5.71, 3.415, 8.039], [0.203, 7.106, 14.708], [0.573, 5.561, 14.302], [7.04, 8.724, 5.865], [7.834, 10.28, 13.582], [7.166, 8.898, 15.696], [8.46, 1.379, 8.046], [5.502, 3.58, 9.65], [10.33, 0.101, 12.626], [4.424, 7.41, 6.611], [8.364, 7.185, 11.244], [5.634, 8.903, 5.061], [5.63, 5.697, 11.92], [7.956, 2.196, 11.074], [9.16, 6.843, 7.404], [8.917, 5.226, 5.353], [3.47, 1.597, 9.632], [7.9, 7.313, 9.705], [3.354, 1.25, 6.542], [6.888, 8.104, 7.386], [1.5, 6.155, 9.858], [7.098, 3.296, 5.769], [4.581, 2.198, 6.03], [8.854, 0.055, 7.196], [2.418, 1.054, 10.79], [3.78, 1.093, 13.07], [1.863, 7.658, 7.488], [7.183, 6.37, 12.06], [4.485, 6.895, 11.9], [3.766, 0.438, 11.631], [8.114, 7.74, 5.118], [9.225, 1.6, 22.925], [6.734, 1.907, 17.278], [8.235, 5.1, 19.323], [6.416, 1.598, 22.975], [9.226, 5.103, 22.922], [7.382, 10.399, 17.861], [1.486, 3.349, 21.163], [3.981, 8.599, 22.926], [2.818, 8.493, 19.369], [0.24, 5.153, 19.036], [0.656, 8.541, 16.158], [0.02, 10.347, 22.552], [3.556, 6.14, 16.952], [4.074, 3.128, 18.88], [3.976, 1.605, 22.921], [5.741, 3.829, 18.128], [7.854, 1.6, 21.452], [2.674, 1.636, 19.317], [4.017, 6.848, 20.966], [1.857, 5.105, 15.222], [9.232, 8.601, 22.925], [3.021, 5.072, 19.23], [2.078, 9.079, 14.942], [3.973, 5.103, 22.926], [6.415, 5.098, 22.976], [4.011, 3.356, 20.966], [7.1, 5.209, 17.543], [5.27, 6.85, 22.552], [6.874, 8.452, 17.656], [2.605, 5.101, 21.45], [9.526, 3.41, 18.806], [9.715, 6.941, 18.809], [4.036, 6.963, 18.701], [6.736, 3.35, 21.162], [0.023, 6.85, 22.547], [5.984, 6.667, 18.462], [5.622, 2.564, 15.743], [8.066, 1.81, 19.332], [10.426, 1.407, 18.421], [9.262, 3.348, 20.968], [1.713, 5.087, 17.428], [1.541, 1.758, 17.185], [7.853, 5.1, 21.451], [3.65, 10.276, 18.73], [9.265, 10.348, 20.968], [1.167, 5.1, 22.973], [8.388, 6.875, 17.28], [9.11, 10.438, 18.896], [1.166, 1.599, 22.979], [6.422, 8.601, 22.977], [6.74, 10.349, 21.16], [5.266, 3.35, 22.55], [4.908, 8.869, 17.938], [8.088, 8.491, 19.37], [6.741, 6.851, 21.165], [5.273, 10.348, 22.55], [1.489, 10.35, 21.163], [4.016, 10.346, 20.969], [9.665, 9.666, 15.482], [9.266, 6.851, 20.965], [6.392, 5.459, 15.725], [2.608, 8.601, 21.452], [2.602, 1.6, 21.452], [5.039, 1.324, 18.37], [3.021, 3.289, 17.147], [1.492, 6.852, 21.158], [10.26, 8.944, 18.156], [0.016, 3.348, 22.552], [2.272, 10.368, 17.34], [7.858, 8.6, 21.453], [1.173, 8.598, 22.975], [0.823, 6.886, 17.365], [1.665, 0.272, 13.762], [1.123, 1.584, 15.309], [7.499, 4.371, 13.929], [8.198, 3.448, 17.23], [7.866, 1.121, 15.724], [8.038, 2.798, 12.526], [9.564, 2.715, 15.381], [10.117, 3.679, 12.218], [0.411, 3.525, 17.215], [8.322, 6.962, 14.885], [6.12, 1.506, 13.773], [4.553, 4.359, 15.417], [3.183, 7.246, 14.407], [5.286, 4.812, 13.209]]}, "structure_after_r2SCAN": {"cell_angstrom": [10.5, 10.5, 28.0], "elements": "Si O Si O O O O O O Si O O Si O O O Si O O O Si O O O Si O O O O O Si O Si Si Si Si Si Si O O O O O Si Si O O O Si O O Si O Si Si O O Si O Si O O O O Si O O O O O Si O O Hf O O O O O O O O Hf Hf O Hf O O Hf O O O O O O O O O Hf Hf Hf Hf Hf Hf Hf O Hf O O O O O Hf Hf Hf Hf O O O Hf O O O Hf O O O Hf O O O O O Hf Hf O O O O Hf O Hf O O Dy O Na O O O Na Na O Na Na Dy Na O", "tags": "00101001100001000111111100000101000011100011011011010110011001000110111021122122111211212121211222121211122111121121221122221122221212211212122111111111111111", "positions_angstrom": [[4.132, 8.754, 5.723], [2.688, 8.373, 5.021], [8.464, 10.219, 14.883], [7.721, 10.191, 6.084], [8.811, 8.674, 11.771], [3.812, 10.216, 6.331], [1.936, 1.716, 5.841], [3.971, 3.142, 9.884], [3.654, 9.34, 11.913], [5.612, 3.394, 6.435], [0.353, 2.418, 7.931], [10.269, 0.332, 6.437], [8.254, 7.881, 8.258], [9.232, 2.862, 10.11], [8.756, 3.938, 7.693], [3.432, 5.638, 8.141], [9.342, 2.672, 8.524], [10.056, 4.376, 14.151], [1.301, 5.225, 12.469], [6.592, 2.638, 10.279], [3.403, 7.882, 11.308], [5.688, 5.071, 10.374], [8.138, 0.574, 10.872], [1.868, 7.611, 11.792], [0.407, 1.832, 6.393], [3.043, 1.366, 8.11], [9.001, 9.326, 8.241], [4.945, 4.82, 6.011], [0.233, 7.231, 5.342], [9.851, 6.415, 11.288], [9.237, 6.753, 5.781], [3.42, 7.875, 9.68], [8.638, 3.799, 6.066], [2.546, 6.866, 8.766], [3.883, 5.871, 6.586], [1.753, 7.31, 5.868], [0.974, 6.324, 11.324], [8.896, 10.282, 12.07], [4.696, 0.67, 10.283], [9.83, 2.774, 5.565], [2.514, 5.866, 5.691], [5.71, 3.415, 8.039], [0.182, 6.893, 14.386], [0.784, 5.381, 14.1], [7.04, 8.724, 5.865], [7.881, 10.386, 13.367], [7.58, 8.988, 15.515], [8.46, 1.379, 8.046], [5.51, 3.627, 9.639], [10.364, 0.336, 12.364], [4.424, 7.41, 6.611], [8.451, 7.224, 11.209], [5.634, 8.903, 5.061], [5.727, 5.754, 11.869], [7.963, 2.197, 10.994], [9.16, 6.843, 7.404], [8.917, 5.226, 5.353], [3.486, 1.62, 9.628], [7.921, 7.306, 9.697], [3.354, 1.25, 6.542], [6.888, 8.104, 7.386], [1.469, 6.122, 9.773], [7.098, 3.296, 5.769], [4.581, 2.198, 6.03], [8.854, 0.055, 7.196], [2.423, 1.101, 10.775], [3.795, 1.054, 13.05], [1.863, 7.658, 7.488], [7.245, 6.484, 12.054], [4.566, 6.926, 11.896], [3.748, 0.425, 11.602], [8.114, 7.74, 5.118], [9.808, 1.739, 22.712], [7.224, 2.044, 17.068], [8.784, 5.276, 19.077], [6.999, 1.736, 22.762], [9.809, 5.241, 22.71], [7.837, 10.516, 17.716], [2.069, 3.488, 20.951], [4.564, 8.737, 22.713], [3.379, 8.672, 19.138], [0.769, 5.242, 18.873], [0.64, 8.29, 15.75], [0.603, 10.486, 22.339], [4.031, 6.305, 16.724], [4.572, 3.285, 18.668], [4.559, 1.744, 22.708], [6.213, 4.006, 17.878], [8.436, 1.738, 21.239], [3.216, 1.762, 19.113], [4.6, 6.987, 20.753], [2.082, 5.177, 15.089], [9.815, 8.739, 22.713], [3.559, 5.218, 19.02], [2.202, 8.996, 14.913], [4.556, 5.241, 22.714], [6.998, 5.237, 22.764], [4.594, 3.494, 20.753], [7.6, 5.337, 17.295], [5.853, 6.988, 22.339], [7.416, 8.565, 17.48], [3.188, 5.239, 21.237], [10.054, 3.505, 18.599], [10.181, 6.986, 18.616], [4.554, 7.097, 18.498], [7.319, 3.488, 20.95], [0.606, 6.988, 22.335], [6.504, 6.782, 18.264], [6.124, 2.709, 15.545], [8.632, 1.934, 19.124], [10.982, 1.477, 18.22], [9.845, 3.487, 20.756], [2.168, 5.202, 17.213], [2.076, 1.841, 16.964], [8.436, 5.238, 21.239], [4.292, 10.442, 18.497], [9.848, 10.486, 20.755], [1.749, 5.238, 22.76], [8.902, 6.995, 17.016], [9.611, 10.559, 18.67], [1.749, 1.737, 22.766], [7.005, 8.739, 22.765], [7.322, 10.487, 20.947], [5.848, 3.488, 22.337], [5.442, 8.952, 17.669], [8.659, 8.596, 19.174], [7.324, 6.989, 20.952], [5.856, 10.486, 22.337], [2.072, 10.488, 20.951], [4.599, 10.485, 20.756], [10.018, 9.727, 14.852], [9.849, 6.989, 20.753], [6.818, 5.635, 15.517], [3.191, 8.739, 21.239], [3.185, 1.738, 21.24], [5.636, 1.514, 18.278], [3.514, 3.432, 16.926], [2.075, 6.99, 20.945], [10.578, 9.123, 17.641], [0.599, 3.487, 22.339], [3.264, 10.745, 16.921], [8.44, 8.738, 21.24], [1.755, 8.736, 22.762], [1.248, 6.984, 17.208], [1.635, 0.16, 13.679], [1.426, 1.586, 15.175], [7.81, 4.182, 13.94], [8.686, 3.568, 17.038], [8.34, 1.169, 15.567], [8.087, 2.672, 12.477], [10.007, 2.66, 15.385], [10.423, 3.134, 12.223], [0.913, 3.612, 17.056], [8.306, 7.047, 14.399], [6.172, 1.616, 13.529], [4.957, 4.504, 15.283], [4.254, 8.079, 15.15], [5.484, 4.79, 13.117]]}, "notes_on_the_results": {"known_limit": "Where our DFT code holds a lanthanide's 4f shell in the core, it uses pslibrary's PAW files with an added f projector. That projector was set by agreement with VASP, so a repeat in VASP isn't wholly independent. "}, "run_times": ["melt and quench of 2 cells with the learned potential PET-MAD, 64 runs (158 atoms): 2,603 to 5,170 s each on 4 vCPUs (AMD EPYC, Intel Xeon).", "r²SCAN relaxation in our DFT code, 127 runs (158 atoms): 119 to 779 s each on 16 vCPUs (AMD EPYC, Intel Xeon).", "HSE06 single point in our DFT code, 4 runs (158 atoms): 431 to 1,361 s each on 16 vCPUs (AMD EPYC, Intel Xeon)."]}